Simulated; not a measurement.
{"formula": "RbEu2F7", "space_group": "Cmmm", "property": "a calculation that gave no result", "of": {"calculation": "the spins' linear response", "settings": {"transition": "Curie", "functional": "r2SCAN+U"}}, "method": {"name": "the spins' linear response, for the crystal as relaxed in r²SCAN", "program": "dft"}, "notes": ["The remaining notes are on the crystal's structure and ground state.", "r²SCAN puts Eu's filled 4f levels too high, which narrows the gap of a compound of divalent Eu or closes it, and its volume can be 5% too small. It also binds trivalent Eu too weakly, by about 0.6 eV for each Eu atom beyond its usual error, in our test against measurement.", "Beside the open 4f shell of trivalent Ce, Eu or Yb, the gap in r²SCAN usually opens at the 4f levels, and was 4 to 8 times too narrow in our tests on five oxides.", "r²SCAN can choose the wrong magnetic order, or give one to a crystal that really has none."], "caution": "The crystal's structure or ground state is in some doubt; see the notes after the results.", "structure": {"cell": {"a": 7.144, "b": 11.596, "c": 4.458}, "sites": [["Rb", "2a", 0, 0, 0], ["Eu", "4j", 0, 0.3075, 0.5], ["F", "2c", 0.5, 0, 0.5], ["F", "4i", 0, 0.2853, 0], ["F", "8q", 0.1896, 0.1444, 0.5]], "relaxed_in": "r²SCAN", "starting_structure": "a calculated one, made by putting other elements into a structure from the Materials Project or the Crystallography Open Database and relaxing it with the learned potential PET-OMat"}, "ground_state": {"method": "r²SCAN", "program": "dft", "energy_above_hull_meV_per_atom": 58, "magnetic_order": "ferrimagnetic", "kind_of_order_is_decided_in_this_method": false}, "notes_on_the_results": {"notes": ["The calculation in r²SCAN+U (U = 5.4 eV on Eu) gave no ordering temperature. In this calculation the moments die, so there is nothing to couple.", "The remaining notes are on the crystal's structure and ground state.", "Its Eu has a moment of about 6 μB, which marks it as trivalent, or nearly so. The real trivalent ion has no moment in its ground state, since its orbital moment, which is left out here, cancels its spin. r²SCAN also puts its one empty majority-spin 4f level at or just above the Fermi level, which closes any real gap or makes it far too narrow.", "The magnetic order is undecided, since the states that were compared may fill their orbitals differently. Its opposed Eu moments are equal, as in an antiferromagnet, and it counts as ferrimagnetic only because the cell that was calculated lacks the symmetry that relates their sites in the structure that is given.", "In its magnetic order, a distortion shifts atoms by up to 0.04 Å, which is averaged out in the structure that is given."]}, "run_times": {"this_calculation": ["r²SCAN+U single point, with its SCF unconverged (20 atoms, 45 k-points, spin-polarised, light settings): 2.0 min on 16 vCPUs (Intel Xeon).", "r²SCAN+U single point (20 atoms, 45 k-points, spin-polarised, light settings): 5.7 min on 16 vCPUs (Intel Xeon).", "Together these used 2.0 vCPU-hours."]}}